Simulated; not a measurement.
{"formula": "Al4Sb3As", "space_group": "P-43m", "property": "a dopant's or impurity's charge states, levels and formation energy", "of": {"defect": "H on Sb's site"}, "series": ["Guests on Sb's site in Al4Sb3As (P-43m)", "H on Sb's site in different crystals"], "results": {"r²SCAN+rVV10": {"method": {"name": "r²SCAN+rVV10 supercell at one k-point, searched from several starting structures in PBEsol, corrected for its size, and set against HSE06's band edges, with the energies of the states that are stable or nearly so from a larger supercell of 96 atoms at four k-points", "program": "VASP 6.6.1 for the supercells and the alignment of the band edges, and our DFT code for the host's permittivities, gap in HSE06 and competing phases, with our own scripts for the search, the relaxations and the size correction", "known_error": "As it's run here, against 16 measured levels of s and p elements on a site (12 in Si or Ge), this method was 0.09 eV off on average, or 7% of the gap (34% at worst), where guessing mid-gap is 31% off. That passed our mark. It gave no value for 2 more. The tests of the method as it's run here weren't blind: the calculation, and our rules for which values count, were refined after results on those cases had been seen, though nothing was fitted to them. Formation energies were checked only for 8 interstitial 3d metals in Si, and were 0.43 eV (16%) from measured ones on average, and mostly too low.", "formation_energies": "They are VASP's, all raised by 0.06 eV, which is our DFT code's difference from it on single points at a charge of 0, each with its own elements. That is because VASP's PAW files here are lighter."}, "values": {"host_band_gap_in_HSE06_eV": 1.42, "stable_charges": [2, 0, -1, -2], "transition_levels": [{"charges": "+2/0", "above_valence_band_eV": 0.31, "below_conduction_band_eV": 1.11}, {"charges": "0/-1", "above_valence_band_eV": 1.24, "below_conduction_band_eV": 0.18}, {"charges": "-1/-2", "above_valence_band_eV": 1.25, "below_conduction_band_eV": 0.18}], "formation_energy_with_fermi_level_at_valence_band_top_eV": {"+2": 2.41, "+1": 2.88, "0": 3.04, "-1": 4.28, "-2": 5.53, "-3": 7.62}, "formation_energy_with_fermi_level_in_mid_gap_eV": 3.04, "growth_for_these_energies": {"favours_the_defect": "most", "chemical_potentials_from_elements_at_0_K_eV": {"H": -0.71, "Sb": -0.48}, "in_equilibrium_with": ["the phases into which the crystal would decompose, in its place", "elemental Al", "H₂ gas at 1000 K and 1 bar", "solid AlSb from the Materials Project"]}, "unpaired_electrons": {"+2": 0, "0": 0, "-1": 1, "-2": 0}}, "bader_charges": {"method": "Bader's partition of r²SCAN+rVV10's density in our DFT code, on VASP's structures and spins, in units of e. They are usually much smaller than formal charges.", "by_the_cell's_charge": {"+2": {"guest": -0.81, "atom_that_it_replaces": -1.87, "nearest_neighbours": [{"element": "Al", "count": 2, "mean_charge": 1.93, "in_the_perfect_crystal": 1.91}]}, "0": {"guest": -0.83, "atom_that_it_replaces": -1.87, "nearest_neighbours": [{"element": "Al", "count": 2, "mean_charge": 1.91, "in_the_perfect_crystal": 1.91}]}, "−1": {"guest": -0.87, "atom_that_it_replaces": -1.87, "nearest_neighbours": [{"element": "Al", "count": 2, "mean_charge": 1.74, "in_the_perfect_crystal": 1.91}]}, "−2": {"guest": -0.88, "atom_that_it_replaces": -1.87, "nearest_neighbours": [{"element": "Al", "count": 2, "mean_charge": 1.56, "in_the_perfect_crystal": 1.91}]}}}, "second_code": {"method": "Our DFT code repeated the stable states in r²SCAN+rVV10 as single points on VASP's structures and spins, with its own PAW files and its own energies of the elements. It then searched each for a lower electronic state, with the spin free and the atoms held. The structures, the band edges, any change in a larger supercell and any hydrogen-like estimate are taken from the first calculation, so those aren't checked.", "levels_above_valence_band": {"(+2/0)": {"VASP_eV": 0.31, "dft_eV": 0.35, "difference_as_percent_of_the_gap": 2.4}, "(0/−1)": {"VASP_eV": 1.24, "dft_eV": 1.26, "difference_as_percent_of_the_gap": 1.2}, "(−1/−2)": {"VASP_eV": 1.25, "dft_eV": 1.25, "difference_as_percent_of_the_gap": 0.6}}, "formation_energy_from_the_elements_in_mid_gap": {"VASP_eV": 2.74, "dft_eV": 2.8, "difference_as_percent": 2.3}, "search_by_charge": {"+2": "It found no state more than 0.05 eV lower.", "0": "It found no state more than 0.05 eV lower.", "−1": "It found no state more than 0.05 eV lower.", "−2": "It found no state more than 0.05 eV lower."}}, "g0w0": {"method": "Our DFT code ran G₀W₀ from r²SCAN, without spin–orbit coupling, on the host's own cell, with a k-mesh of 4×4×4, and on the defect's closed shells, with the supercell's 48 sites and one k-point. A closed shell's quasiparticle gives the level with the atoms held, and our own code corrects that for the cell's size, taking its charge as a point. VASP's energy of the relaxation that follows is added where an electron leaves, and subtracted where one arrives. A level that takes several electrons at once is the mean of its steps. These levels weren't converged in the cell's size or checked against measurements, and a d or f level can depend strongly on the functional from which G₀W₀ starts.", "host's_gap_eV": 1.66, "levels": {"(+2/0)": {"r²SCAN+rVV10's_level_as_percent_of_HSE06's_gap": 22, "no_value_in_G₀W₀": "Some of the charge went to a band."}, "(0/−1)": {"r²SCAN+rVV10's_level_as_percent_of_HSE06's_gap": 87, "G₀W₀'s_level_above_its_valence_band_eV": 1.45, "as_percent_of_its_gap": 87, "steps": [{"from_charge": 0, "to_charge": -1, "G₀W₀'s_level_with_the_atoms_held_eV": 1.76, "r²SCAN+rVV10's_relaxation_energy_eV": 0.24, "change_in_a_larger_supercell_eV": -0.07}]}, "(−1/−2)": {"r²SCAN+rVV10's_level_as_percent_of_HSE06's_gap": 88, "G₀W₀'s_level_above_its_valence_band_eV": 1.3, "as_percent_of_its_gap": 78, "steps": [{"from_charge": -2, "to_charge": -1, "G₀W₀'s_level_with_the_atoms_held_eV": 0.75, "r²SCAN+rVV10's_relaxation_energy_eV": 0.61, "change_in_a_larger_supercell_eV": -0.06}]}}}}, "HSE06": {"method": {"name": "HSE06 supercell at one k-point, with the atoms relaxed from where r²SCAN+rVV10 left them after a search in PBEsol, and corrected for its size, with r²SCAN+rVV10's changes of energy in a larger supercell of 96 atoms at four k-points", "program": "Our DFT code, after the semilocal runs in VASP 6.6.1, with our own scripts for the search, the relaxations and the size correction", "known_error": "As it's run here, against 18 measured levels of s and p elements on a site (13 in Si or Ge), this method was 0.08 eV off on average, or 9% of the gap (36% at worst), and mostly too high, where guessing mid-gap is 32% off. That passed our mark. The tests of the method as it's run here weren't blind: the calculation, and our rules for which values count, were refined after results on those cases had been seen, though nothing was fitted to them."}, "values": {"host_band_gap_eV": 1.42, "stable_charges": [2, 0, -2], "further_charges_may_be_stable": true, "transition_levels": [{"charges": "+2/0", "above_valence_band_eV": 0.34, "below_conduction_band_eV": 1.09}, {"charges": "0/-2", "above_valence_band_eV": 1.22, "below_conduction_band_eV": 0.2}]}}, "DD-RSH-CAM": {"method": {"name": "DD-RSH-CAM supercell at one k-point, with the atoms relaxed from where r²SCAN+rVV10 left them after a search in PBEsol, and corrected for its size, with r²SCAN+rVV10's changes of energy in a larger supercell of 96 atoms at four k-points", "program": "Our DFT code, after the semilocal runs in VASP 6.6.1, with our own scripts for the search, the relaxations and the size correction", "known_error": "As it's run here, against 16 measured levels of s and p elements on a site (13 in Si or Ge), this method was 0.10 eV off on average, or 10% of the gap (42% at worst), and mostly too high, where guessing mid-gap is 31% off. That passed our mark. It gave no value for 2 more. The tests of the method as it's run here weren't blind: the calculation, and our rules for which values count, were refined after results on those cases had been seen, though nothing was fitted to them."}, "values": {"host_band_gap_eV": 1.47, "stable_charges": [2, 0, -2], "further_charges_may_be_stable": true, "transition_levels": [{"charges": "+2/0", "above_valence_band_eV": 0.34, "below_conduction_band_eV": 1.14}, {"charges": "0/-2", "above_valence_band_eV": 1.23, "below_conduction_band_eV": 0.24}]}}}, "formation_energy_from_the_elements_in_mid_gap": {"about": "The guest comes from its element at 0 K, and any atom that it replaces returns to its own, so no compound limits their chemical potentials. The Fermi level is in the middle of HSE06's gap, and each method has its own lowest charge there. The elements have r²SCAN's structures and magnetic orders in each method, but for weak moments and moves worth under 0.05 eV, and any change that r²SCAN found in a larger supercell is added in each. Unless it's noted otherwise, the r²SCAN and rev-vdW-DF2 values are VASP's, shifted by our DFT code's difference from it on single points in r²SCAN. The HSE06 value comes from the same code and supercells as its levels, with no dispersion forces. The rev-vdW-DF2 value comes from single points in VASP on r²SCAN's structures and spins, at each charge within 0.5 eV of the lowest in r²SCAN. HSE06's and rev-vdW-DF2's formation energies haven't been checked against measurements.", "r²SCAN+rVV10": {"program": "VASP, shifted towards our DFT code", "charge": 0, "energy_eV": 2.8}, "HSE06": {"program": "our DFT code", "charge": 0, "energy_eV": 2.87, "by_charge_with_fermi_level_at_valence_band_top_eV": {"+2": 2.19, "0": 2.87, "−2": 5.31}}, "rev-vdW-DF2": {"program": "VASP, shifted towards our DFT code", "charge": 0, "energy_eV": 2.18}, "agreement": {"on_the_sign": "they agree", "spread_eV": 0.69, "spread_as_percent_of_the_mean_size": 26}}, "explaining_quantities": {"about": "These are for the first supercell, and the charges that came out stable, except those whose energy is only an estimate. Each functional relaxes from the last one's structure, and stops once it's predicted to gain under 8 meV more (16 in r²SCAN, after its first step), so distances may be a few hundredths of an Å off its own minimum, or still the last one's. One k-point can split bonds that should be equal, by as much as 6% for a soft centre in a narrow gap, and so a splitting of that size doesn't show a real distortion. A guest's move off its site may be false too. Orbitals are Kohn–Sham ones at the supercell's one k-point, which misses the band edges, and count from that functional's own valence-band top with no correction for the cell's charge, so they aren't transition levels. The nearest atoms needn't all be bonded.", "host_band_edges_on_r²SCAN+rVV10's_structure_with_the_mean_potentials_aligned": {"r²SCAN+rVV10": {"valence_band_top_eV": 0.0, "conduction_band_bottom_eV": 1.13}, "HSE06": {"valence_band_top_eV": -0.26, "conduction_band_bottom_eV": 1.17}}, "host_static_permittivity_in_r²SCAN_principal_values": [11.3, 11.3, 11.3], "r²SCAN+rVV10": {"moments_and_shares": "within VASP's atomic spheres", "nearest_atoms_of_the_replaced_atom_Å": {"Al": [2.65, 2.65, 2.65, 2.65]}, "by_charge": {"+2": {"no_atom_moved_in_this_functional": true, "nearest_atoms_Å": {"Al": [1.87, 1.9], "As": [3.53, 3.53]}, "guest_off_its_site_Å": 1.19, "largest_move_of_a_host_atom_Å": 0.54, "the_cell's_moment_μB": 0, "highest_filled_orbital": {"eV": -0.58, "percent_on_the_guest": 0}, "lowest_empty_orbital": {"eV": 1.07, "percent_on_the_guest": 1}}, "0": {"nearest_atoms_Å": {"Al": [1.84, 1.86, 3.4, 3.41]}, "guest_off_its_site_Å": 1.42, "largest_move_of_a_host_atom_Å": 0.71, "the_cell's_moment_μB": 0, "highest_filled_orbital": {"eV": -0.34, "percent_on_the_guest": 1}, "lowest_empty_orbital": {"eV": 1.21, "percent_on_the_guest": 2}}, "-1": {"nearest_atoms_Å": {"Al": [1.79, 1.87, 3.11, 3.17]}, "guest_off_its_site_Å": 1.29, "largest_move_of_a_host_atom_Å": 0.74, "the_cell's_moment_μB": 1, "moment_on_the_guest_μB": -0.01, "highest_filled_orbital": {"eV": 0.63, "percent_on_the_guest": 1}, "lowest_empty_orbital": {"eV": 1.32, "percent_on_the_guest": 1}}, "-2": {"nearest_atoms_Å": {"Al": [1.74, 1.74], "Sb": [3.07, 3.08]}, "guest_off_its_site_Å": 1.67, "largest_move_of_a_host_atom_Å": 0.74, "the_cell's_moment_μB": 0, "highest_filled_orbital": {"eV": 0.15, "percent_on_the_guest": 0}, "lowest_empty_orbital": {"eV": 1.54, "percent_on_the_guest": 0}}}}, "HSE06": {"moments_and_shares": "Hirshfeld's and Voronoi's, in our DFT code", "nearest_atoms_of_the_replaced_atom_Å": {"Al": [2.65, 2.65, 2.65, 2.65]}, "by_charge": {"+2": {"nearest_atoms_Å": {"Al": [1.89, 1.91], "As": [3.53, 3.53]}, "guest_off_its_site_Å": 1.2, "largest_move_of_a_host_atom_Å": 0.56, "the_cell's_moment_μB": 0, "highest_filled_orbital": {"eV": -0.62, "percent_on_the_guest": 0}, "lowest_empty_orbital": {"eV": 1.47, "percent_on_the_guest": 5}}, "0": {"nearest_atoms_Å": {"Al": [1.85, 1.87, 3.39, 3.41]}, "guest_off_its_site_Å": 1.41, "largest_move_of_a_host_atom_Å": 0.71, "the_cell's_moment_μB": 0, "highest_filled_orbital": {"eV": -0.36, "percent_on_the_guest": 2}, "lowest_empty_orbital": {"eV": 1.56, "percent_on_the_guest": 12}}, "-2": {"nearest_atoms_Å": {"Al": [1.75, 1.76], "Sb": [3.04, 3.06]}, "guest_off_its_site_Å": 1.71, "largest_move_of_a_host_atom_Å": 0.75, "the_cell's_moment_μB": 0, "highest_filled_orbital": {"eV": 0.14, "percent_on_the_guest": 2}, "lowest_empty_orbital": {"eV": 1.83, "percent_on_the_guest": 3}}}}, "DD-RSH-CAM": {"moments_and_shares": "Hirshfeld's and Voronoi's, in our DFT code", "nearest_atoms_of_the_replaced_atom_Å": {"Al": [2.65, 2.65, 2.65, 2.65]}, "by_charge": {"+2": {"no_atom_moved_in_this_functional": true, "nearest_atoms_Å": {"Al": [1.87, 1.9], "As": [3.53, 3.53]}, "guest_off_its_site_Å": 1.19, "largest_move_of_a_host_atom_Å": 0.54, "the_cell's_moment_μB": 0, "highest_filled_orbital": {"eV": -0.62, "percent_on_the_guest": 0}, "lowest_empty_orbital": {"eV": 1.51, "percent_on_the_guest": 5}}, "0": {"no_atom_moved_in_this_functional": true, "nearest_atoms_Å": {"Al": [1.84, 1.86, 3.4, 3.41]}, "guest_off_its_site_Å": 1.42, "largest_move_of_a_host_atom_Å": 0.71, "the_cell's_moment_μB": 0, "highest_filled_orbital": {"eV": -0.36, "percent_on_the_guest": 2}, "lowest_empty_orbital": {"eV": 1.61, "percent_on_the_guest": 11}}, "-2": {"nearest_atoms_Å": {"Al": [1.75, 1.75], "Sb": [3.04, 3.06]}, "guest_off_its_site_Å": 1.71, "largest_move_of_a_host_atom_Å": 0.75, "the_cell's_moment_μB": 0, "highest_filled_orbital": {"eV": 0.13, "percent_on_the_guest": 2}, "lowest_empty_orbital": {"eV": 1.89, "percent_on_the_guest": 3}}}}}, "structure": {"host": {"relaxed_in": "r²SCAN+rVV10", "relaxed_by": "our DFT code", "cell": {"a": 6.035}, "sites": [["Al", "4e", 0.2401, 0.2401, 0.2401], ["Sb", "3c", 0, 0.5, 0.5], ["As", "1a", 0, 0, 0]], "starting_structure": "an ordered model of a disordered alloy, made by putting other elements into a structure from the Materials Project or the Crystallography Open Database and relaxing it with the learned potential PET-OMat"}, "defect_in_r²SCAN+rVV10": {"supercell_vectors_Å": [[-6.035, -6.035, 6.035], [-6.035, 6.035, 6.035], [-6.035, 0.0, -12.07]], "the_16_nearest_atoms_from_the_guest_by_charge_Å": {"+2": [["Al", 1.21, -1.34, -0.51], ["Al", -1.23, 1.35, -0.52], ["As", 0.06, 2.99, -1.87], ["As", -0.03, -2.98, -1.89], ["Sb", 2.99, 0.03, -1.89], ["Sb", -3.01, -0.02, -1.89], ["Al", -1.47, -1.58, -3.36], ["Al", -1.75, -1.86, 3.1], ["Al", 1.67, 1.9, 3.13], ["Al", 1.5, 1.62, -3.37], ["Sb", 2.79, -2.8, 1.17], ["Sb", -2.83, 2.83, 1.12], ["Sb", -2.96, -2.95, 1.07], ["Sb", 2.99, 3.01, 1.16], ["Al", 1.4, 4.48, -0.37], ["Al", -1.4, -4.48, -0.43]], "0": [["Al", -1.22, -1.33, 0.33], ["Al", 1.24, 1.34, 0.34], ["Al", -0.91, 1.07, -3.1], ["Al", 1.03, -1.06, -3.08], ["As", -0.06, 3.0, 1.66], ["As", 0.03, -3.0, 1.68], ["Sb", -3.03, 0.03, 1.7], ["Sb", 3.05, -0.03, 1.69], ["Al", 1.44, -1.56, 3.14], ["Al", -1.61, 1.72, 3.17], ["Sb", 2.75, -2.71, -1.46], ["Sb", -2.7, 2.72, -1.55], ["Sb", -2.73, -2.78, -1.44], ["Sb", 2.85, 2.8, -1.35], ["Al", -1.43, 4.39, 0.09], ["Al", 1.45, -4.4, 0.13]], "-1": [["Al", -1.13, -1.35, 0.3], ["Al", 1.17, 1.44, 0.21], ["Al", -0.79, 1.17, -2.77], ["Al", 1.0, -1.08, -2.81], ["Sb", -2.92, 0.04, 1.76], ["Sb", 2.99, 0.08, 1.7], ["As", 0.05, -2.98, 1.78], ["As", 0.0, 3.06, 1.77], ["Al", 1.48, -1.5, 3.2], ["Al", -1.54, 1.74, 3.25], ["Sb", -2.7, 2.82, -1.37], ["Sb", 2.82, -2.73, -1.33], ["Sb", -2.78, -2.83, -1.3], ["Sb", 2.96, 2.94, -1.23], ["Al", 1.49, -4.38, 0.28], ["Al", -1.42, 4.47, 0.28]], "-2": [["Al", 0.84, -0.5, 1.43], ["Al", -0.83, -0.5, -1.44], ["Sb", -2.85, 1.14, -0.11], ["Sb", 2.86, 1.13, 0.1], ["Al", -0.9, -2.77, 1.52], ["Al", 0.92, -2.77, -1.52], ["As", -0.07, 1.3, 3.03], ["As", 0.08, 1.3, -3.04], ["Al", -1.5, 2.74, 1.54], ["Al", 1.51, 2.74, -1.56], ["Sb", 0.01, 4.34, -0.01], ["Sb", -2.89, -1.62, -2.98], ["Sb", 2.91, -1.62, 2.97], ["Sb", -2.95, -1.69, 3.02], ["Sb", 2.97, -1.69, -3.03], ["Al", -4.51, -0.07, 1.59]]}}}, "notes": {"on all the methods": ["Charges from +2 to −4 were calculated, in a supercell of 48 atoms whose images lie 10.5 Å apart. There, at one mean-value k-point, away from Γ, VASP relaxed 90 defect structures with PBEsol, and then, with r²SCAN+rVV10, the best at each charge that the defect held. A relaxation stops, often at its first step in the second functional, once it is predicted to gain under 4 meV more in the first or 8 meV in the second (16 after its first step), and that gain is counted. One that runs out of steps may have up to 50 meV left. The size correction (after Kumagai and Oba) uses a static permittivity of 11.3. Of the structures in PBEsol, 52 began from random distortions, at charges of +2, +1, 0, −1 and −2. Where PBEsol left other forms near the best there, the lowest few were relaxed in r²SCAN+rVV10 too. Last, 13 in PBEsol began from the best structure of a nearby charge. That stage found no clearly lower state that is counted. Since the first supercell's size can decide between close structures, one more of them, at a charge of −2, was relaxed in r²SCAN+rVV10 in a larger one too. No clearly lower state came of that.", "Only the nearest neighbours are listed, so longer bonds may be left out.", "Every value leaves out spin–orbit coupling, which in r²SCAN+rVV10 narrows the host's gap by 0.18 eV (16%).", "The host was relaxed with its symmetry kept. On a coarser k-mesh that both codes took, VASP's gap with the supercell's PAW files differs from our DFT code's in HSE06 by +0.018 eV (+1.3%), and in DD-RSH-CAM by +0.088 eV (+6.0%). The conduction-band bottom is set by our DFT code's gap, so depths below it from VASP's cells would change by as much against VASP's own.", "DD-RSH-CAM's share of exact exchange comes from the electronic permittivity in r²SCAN, and wasn't made self-consistent. Fitted to the screening in the random-phase approximation on r²SCAN's bands, its inverse range is 1.16 Å⁻¹.", "The search can still miss a lower structure. In 91 settled defects of a random sample, twelve further random starting structures at each charge that they held lowered the least energy at some Fermi level by over 0.1 eV in 11, in r²SCAN's first supercell. The median of those falls was 0.4 eV (17% of the gap), and the largest 1.9 eV. Counting unstable charges too, 27 of 424 states fell by over 0.1 eV. This record's values include no such further random structures.", "To scale any error here, 0.1 eV is 7% of this crystal's gap in HSE06. The tests and other runs of ours that the methods' notes cite mostly used earlier builds of the programs."], "on r²SCAN+rVV10": ["Aligned by the mean electrostatic potential, HSE06's valence-band top lies 0.26 eV below r²SCAN+rVV10's, and its conduction-band bottom 0.04 eV above r²SCAN+rVV10's, whose gap is 1.13 eV with the supercell's settings. Unless it is said below, a deep level stays put while those edges move, so its depth changes by that edge's shift.", "With r²SCAN+rVV10, VASP also relaxed the states that are stable or nearly so in a larger supercell, of 96 atoms whose images lie 14.8 Å apart, and corrected them likewise. That changed their energies by −0.14 eV at +2, −0.14 eV at +1, −0.12 eV at 0, −0.19 eV at −1 and −0.25 eV at −2. In that cell they and the perfect crystal were last relaxed with four k-points in place of one, which by itself changed their energies by up to 0.07 eV. The results include those changes, while the structures and the relaxation that follows a capture are the first cell's. Any other charge takes the change of the nearest one that was repeated. Counting from the valence-band top, the first cell alone gave (+2/0) at 0.30 eV; (0/−2) at 1.31 eV. A still larger cell might move the formation energy by up to as much again, either way.", "The level (+2/0) takes more than one electron at once (negative U), and there the charge +1 lies 0.15 eV higher.", "At a charge of +2, it has 2 Al at 1.88 Å, where Sb had 4 Al at 2.65 Å (of which 2 Al are now 4.02 Å away), and lies 1.2 Å off the site. At a charge of 0, it has 2 Al at 1.85 Å, where Sb had 4 Al at 2.65 Å (of which 2 Al are now 3.41 Å away), and lies 1.4 Å off the site, and 2 Al atoms have moved 0.7 Å towards the defect's site. At a charge of −1, with one unpaired electron and 40% of the atoms' spin on two Al, it has 2 Al at 1.79 to 1.87 Å, where Sb had 4 Al at 2.65 Å (of which 2 Al are now 3.11 to 3.17 Å away), and lies 1.3 Å off the site, and 2 Al atoms have moved 0.7 Å towards the defect's site. At a charge of −2, it has 2 Al at 1.74 Å, where Sb had 4 Al at 2.65 Å (of which 2 Al are now 3.29 Å away), and lies 1.7 Å off the site, and 4 Al atoms have moved 0.7 Å towards the defect's site.", "These energies put the crystal 26 meV per atom above its competing phases of other formulas, which is within the functional's error, so it is taken as level with them, which narrows the chemical potentials' range or fixes them.", "At a charge of +2 the defect can capture an electron from the conduction-band bottom, which frees 0.96 eV. The atoms then move, by 5.4 amu^½ Å in mass-weighted distance, and give 0.47 eV to phonons, so the emission peaks at 0.48 eV. By the forces that set off that motion, the phonons' mean energy is 19 meV, and so the Huang–Rhys factor is 25. That makes the band 0.22 eV wide at half its height in the cold, and 0.38 eV at 300 K. The two states' parabolas cross 0.12 eV up, which is the classical barrier to capture without light. Any error in HSE06's gap passes into these energies. This capture is at the level (+2/+1), 0.47 eV above the valence-band top and 0.96 eV below the conduction-band bottom. That isn't among the levels above, since the state at a charge of +1 misses being stable by 0.15 eV where it comes nearest. In that state, with one unpaired electron and 45% of the atoms' spin on two Al, it has 2 Al at 1.86 Å, where Sb had 4 Al at 2.65 Å (of which 2 Al are now 3.63 to 3.66 Å away), and lies 1.3 Å off the site. Stiff modes rule the phonons' mean energy, so the Huang–Rhys factor is a lower bound. In our tests of an earlier version of this method in GaN, emission peaks were 0.15 to 0.9 eV too low, or 4 to 26% of its gap.", "That near the conduction-band bottom, and at so high a charge, (−1/−2) may not lie in the gap at all, given the error of the correction for the cell's size.", "With the Fermi level at the valence-band top, the formation energy is 9.81 eV at a charge of −4. By these runs that charge is never stable, and in a larger cell the defect may not keep it.", "H₂ is taken as no richer than at 1000 K and 1 bar, and all else is at 0 K.", "The size correction reaches 1.9 eV in the first supercell, so the energy at a charge of −3 is less sure. The charge −1 is stable by only 0.01 eV, which is within this method's error, so it may not be stable at all.", "The chemical potentials rest on energies at 0 K in r²SCAN+rVV10, by our DFT code, of the elements, the host and any competing phases, each relaxed within its symmetry and searched for lower magnetic states in small cells. Those phases were picked from lists of known and predicted crystals by earlier calculations and learned potentials' estimates, so one may have been missed. Unmeasured cells that seem to be only the host with a little of the guest weren't counted."], "on HSE06": ["Our DFT code then relaxed the perfect cell and seven of the defect's structures in HSE06, on the same lattice but without dispersion forces. The perfect cell's atoms moved by up to 0.01 Å, which gained 0.00 eV, and the defect's structures were given the same moves beforehand. The valence-band top and the gap of 1.42 eV are HSE06's by our DFT code for the crystal's own cell, whose atoms were relaxed likewise, but on a k-mesh and with its symmetry kept. That hardly changed the gap.", "At each structure's end our DFT code searched for a lower electronic state, with the net spin free. The atoms were held in that search, so it can miss a state that is lower only once they have moved. For the states that count it found none more than 0.03 eV lower.", "With r²SCAN+rVV10, VASP also relaxed the states that are stable or nearly so in a larger supercell, of 96 atoms whose images lie 14.8 Å apart, and corrected them likewise. That changed their energies by −0.14 eV at +2, −0.14 eV at +1, −0.12 eV at 0, −0.19 eV at −1 and −0.25 eV at −2. In that cell they and the perfect crystal were last relaxed with four k-points in place of one, which by itself changed their energies by up to 0.07 eV. HSE06 wasn't run in that cell, and its energies at those charges are given the same changes. Any other charge takes the change of the nearest one that was repeated.", "As the Fermi level rises through the gap, the defect's charge goes from +2 to 0, then −2. (+2/0) lies 0.34 eV above the valence-band top and 1.09 eV below the conduction-band bottom. It takes more than one electron at once (negative U), and there the charge +1 lies 0.24 eV higher. (0/−2) lies 1.22 eV above the valence-band top and 0.20 eV below the conduction-band bottom. It takes more than one electron at once, but there the charge −1 lies 0.04 eV higher, so near that a negative U isn't shown.", "Counting from the valence-band top, the study from r²SCAN+rVV10's energies, in the same gap, has (+2/0) at 0.31 eV; (0/−1) at 1.24 eV; (−1/−2) at 1.25 eV.", "At a charge of +2, it has 2 Al at 1.90 Å, where Sb had 4 Al at 2.65 Å (of which 2 Al are now 4.04 Å away), and lies 1.2 Å off the site. At a charge of 0, it has 2 Al at 1.86 Å, where Sb had 4 Al at 2.65 Å (of which 2 Al are now 3.40 Å away), and lies 1.4 Å off the site, and 2 Al atoms have moved 0.7 Å towards the defect's site. At a charge of −2, it has 2 Al at 1.76 Å, where Sb had 4 Al at 2.65 Å (of which 2 Al are now 3.34 Å away), and lies 1.7 Å off the site, and 4 Al atoms have moved 0.7 Å towards the defect's site.", "The defect's own relaxation in HSE06 gained 0.01 eV at +2, 0.01 eV at +1, 0.00 eV at 0, 0.01 eV at −1, 0.01 eV at −2, 0.01 eV at −3 and 0.01 eV at −4.", "The following capture's numbers are only for information, and aren't settled, since one of its two states isn't counted as stable. At a charge of +2 the defect can capture an electron from the conduction-band bottom, which frees 0.85 eV. The atoms then move, by 5.2 amu^½ Å in mass-weighted distance, and give 0.41 eV to phonons, so the emission peaks at 0.44 eV. By the forces that set off that motion, the phonons' mean energy is 19 meV, and so the Huang–Rhys factor is 22. That makes the band 0.21 eV wide at half its height in the cold, and 0.35 eV at 300 K. The two states' parabolas cross 0.12 eV up, which is the classical barrier to capture without light. Any error in HSE06's gap passes into these energies. This capture is at the level (+2/+1), 0.58 eV above the valence-band top and 0.85 eV below the conduction-band bottom. That isn't among the levels above, since the state at a charge of +1 misses being stable by 0.24 eV where it comes nearest. In that state, with one unpaired electron and 54% of the atoms' spin on two Al, it has 2 Al at 1.87 Å, where Sb had 4 Al at 2.65 Å (of which 2 Al are now 3.65 to 3.67 Å away), and lies 1.3 Å off the site.", "That near the conduction-band bottom, and at so high a charge, (0/−2) may not lie in the gap at all, given the error of the correction for the cell's size."], "on DD-RSH-CAM": ["Our DFT code then relaxed the perfect cell and seven of the defect's structures in DD-RSH-CAM, on the same lattice but without dispersion forces. The perfect cell's atoms hardly moved. The valence-band top and the gap of 1.47 eV are DD-RSH-CAM's by our DFT code for the crystal's own cell, whose atoms were relaxed likewise, but on a k-mesh and with its symmetry kept. That hardly changed the gap. DD-RSH-CAM's share of exact exchange falls from 100% at short range to 10% at long range, which is the inverse of the crystal's electronic permittivity, and is half way between at 0.4 Å.", "At each structure's end our DFT code searched for a lower electronic state, with the net spin free. The atoms were held in that search, so it can miss a state that is lower only once they have moved. For the states that count it found none more than 0.03 eV lower.", "With r²SCAN+rVV10, VASP also relaxed the states that are stable or nearly so in a larger supercell, of 96 atoms whose images lie 14.8 Å apart, and corrected them likewise. That changed their energies by −0.14 eV at +2, −0.14 eV at +1, −0.12 eV at 0, −0.19 eV at −1 and −0.25 eV at −2. In that cell they and the perfect crystal were last relaxed with four k-points in place of one, which by itself changed their energies by up to 0.07 eV. DD-RSH-CAM wasn't run in that cell, and its energies at those charges are given the same changes. Any other charge takes the change of the nearest one that was repeated.", "As the Fermi level rises through the gap, the defect's charge goes from +2 to 0, then −2. (+2/0) lies 0.34 eV above the valence-band top and 1.14 eV below the conduction-band bottom. It takes more than one electron at once (negative U), and there the charge +1 lies 0.23 eV higher. (0/−2) lies 1.23 eV above the valence-band top and 0.24 eV below the conduction-band bottom. It takes more than one electron at once, but there the charge −1 lies 0.04 eV higher, so near that a negative U isn't shown.", "Counting from the valence-band top, the study from r²SCAN+rVV10's energies, in HSE06's gap of 1.4 eV, has (+2/0) at 0.31 eV; (0/−1) at 1.24 eV; (−1/−2) at 1.25 eV. That puts (+2/0) 1.11 eV, (0/−1) 0.18 eV and (−1/−2) 0.18 eV below HSE06's conduction-band bottom.", "At a charge of +2, it has 2 Al at 1.88 Å, where Sb had 4 Al at 2.65 Å (of which 2 Al are now 4.02 Å away), and lies 1.2 Å off the site. At a charge of 0, it has 2 Al at 1.85 Å, where Sb had 4 Al at 2.65 Å (of which 2 Al are now 3.41 Å away), and lies 1.4 Å off the site, and 2 Al atoms have moved 0.7 Å towards the defect's site. At a charge of −2, it has 2 Al at 1.75 Å, where Sb had 4 Al at 2.65 Å (of which 2 Al are now 3.33 Å away), and lies 1.7 Å off the site, and 4 Al atoms have moved 0.7 Å towards the defect's site.", "The defect's own relaxation in DD-RSH-CAM gained 0.00 eV at +2, 0.00 eV at +1, 0.00 eV at 0, 0.01 eV at −1, 0.00 eV at −2, 0.01 eV at −3 and 0.01 eV at −4.", "The following capture's numbers are only for information, and aren't settled, since one of its two states isn't counted as stable. At a charge of +2 the defect can capture an electron from the conduction-band bottom, which frees 0.90 eV. The atoms then move, by 5.4 amu^½ Å in mass-weighted distance, and give 0.41 eV to phonons, so the emission peaks at 0.49 eV. Of that relaxation, 0.02 eV is the correction for the cell's size, mostly for the ions' polarisation beyond it. The motion and its forces are only those within the cell. By the forces that set off that motion, the phonons' mean energy is 19 meV, and so the Huang–Rhys factor is 22. That makes the band 0.21 eV wide at half its height in the cold, and 0.35 eV at 300 K. The two states' parabolas cross 0.15 eV up, which is the classical barrier to capture without light. Any error in DD-RSH-CAM's gap passes into these energies. This capture is at the level (+2/+1), 0.57 eV above the valence-band top and 0.90 eV below the conduction-band bottom. That isn't among the levels above, since the state at a charge of +1 misses being stable by 0.23 eV where it comes nearest. In that state, with one unpaired electron and 53% of the atoms' spin on two Al, it has 2 Al at 1.86 Å, where Sb had 4 Al at 2.65 Å (of which 2 Al are now 3.62 to 3.66 Å away), and lies 1.3 Å off the site.", "That near the conduction-band bottom, and at so high a charge, (0/−2) may not lie in the gap at all, given the error of the correction for the cell's size."]}, "run_times": ["HSE06 single point, with a search for lower states, in our DFT code, 2 runs (48 atoms): 297 to 384 s each on 8 vCPUs (Intel Xeon).", "HSE06 relaxation, with a search for lower states, in our DFT code, 8 runs (48 atoms): 218 to 1,201 s each on 8 vCPUs (AMD EPYC, Intel Xeon).", "HSE06 band edges of the host in our DFT code, 2 runs (8 atoms): 9 s each on 16 vCPUs (AMD EPYC).", "HSE06 relaxation of the host's own cell in our DFT code (8 atoms): 12 s on 8 vCPUs (Intel Xeon).", "DD-RSH-CAM single point, with a search for lower states, in our DFT code, 2 runs (48 atoms): 504 to 790 s each on 8 vCPUs (Intel Xeon).", "DD-RSH-CAM relaxation, with a search for lower states, in our DFT code, 8 runs (48 atoms): 324 to 3,361 s each on 8 vCPUs (AMD EPYC, Intel Xeon).", "DD-RSH-CAM band edges of the host in our DFT code, 2 runs (8 atoms): 29 s each on 16 vCPUs (Intel Xeon).", "DD-RSH-CAM relaxation of the host's own cell in our DFT code (8 atoms): 22 s on 8 vCPUs (Intel Xeon).", "HSE06 single point of a reference in our DFT code, 2 runs (2 atoms): 5 to 39 s each on 8 vCPUs (AMD EPYC).", "r²SCAN+rVV10 single point, with a search for lower states, in our DFT code, 5 runs (48 atoms): 70 to 104 s each on 8 vCPUs (AMD EPYC, Intel Xeon).", "r²SCAN+rVV10 single point of a reference in our DFT code, 2 runs (2 atoms): 4 s each on 8 vCPUs (AMD EPYC).", "G₀W₀ of the host in our DFT code (8 atoms): 42 s on 16 vCPUs (AMD EPYC).", "G₀W₀ of a doped supercell in our DFT code, 3 runs (48 atoms): 50 to 177 s each on 16 vCPUs (AMD EPYC, Intel Xeon)."]}